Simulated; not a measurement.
{"formula": "Pt3CuB", "space_group": "C2/m", "property": "relaxed structure and formation energy", "method": {"name": "r²SCAN", "program": "our DFT code", "known_error": "On alloys and other crystals with few anions or none in our tests, it missed measured formation enthalpies by 0.05 eV per atom and volumes by 1.5% on average. Its competing phases and elements may have used any of our builds. Put on one zero, their energies agreed within 0.13 meV per atom in nine of ten, but about one magnetic run in fifty ended in another state."}, "notes": ["A learned potential took the relaxation's first steps, and DFT finished it. No distortion of lower symmetry was looked for, except any that an order of spins or orbitals brings, so the crystal may be unstable against one.", "The values with spin–orbit coupling rest on a further run, with no atom moved. All the others leave it out. In our tests on six compounds, our DFT code and VASP differed by 0.01 eV per atom on average in the coupling's effect on the formation energy.", "The hull is built from a list of measured and predicted phases of these elements, in the same method. Most of those were relaxed by a learned potential and then loosely by DFT, which in a few left the potential's cell as it was.", "In our tests the cohesive energies of 22 transition metals missed by 0.4 eV per atom on average, and a compound carries its elements' errors in proportion.", "The states at the Fermi level are averaged over about 0.1 eV.", "A label such as Pt1 counts that element's sites, in the structure's order.", "The formation energy is relative to fcc Pt, fcc Cu and α-rhombohedral B.", "Our list of phases has no other structure of this formula, so none was compared."], "structure": {"cell": {"a": 9.496, "b": 5.526, "c": 5.516, "beta": 106.94}, "sites": [["Pt", "4i", 0.0435, 0, 0.2691], ["Pt", "8j", 0.2065, 0.2486, 0.7269], ["Cu", "4i", 0.4508, 0, 0.6943], ["B", "4i", 0.169, 0, 0.0009]], "relaxed_in": "r²SCAN", "before_relaxation": {"source": "a calculated one from the Open Quantum Materials Database", "space_group": "C2/m", "cell": {"a": 9.568, "b": 5.588, "c": 5.552, "beta": 107.15}, "sites": [["Pt", "4i", 0.044, 0, 0.2694], ["Pt", "8j", 0.2066, 0.2484, 0.7273], ["Cu", "4i", 0.4516, 0, 0.6974], ["B", "4i", 0.1693, 0, 0.0008]]}}, "values": {"formation_energy_eV_per_atom": -0.243, "energy_above_hull_meV_per_atom": 2, "cohesive_energy_eV_per_atom": 5.67, "band_gap_eV": 0.0, "states_at_fermi_level_per_eV_per_atom": 0.33, "unenhanced_sommerfeld_coefficient_mJ_per_K2_per_mol_of_atoms": 0.79, "density_g_per_cm3": 15.82, "volume_Å3_per_atom": 13.84, "magnetic_order": "none", "formation_energy_with_spin_orbit_eV_per_atom": -0.218, "band_gap_with_spin_orbit_eV": 0.0, "states_at_fermi_level_with_spin_orbit_per_eV_per_atom": 0.34, "dimensions_of_bonding": 3, "is_polar": false, "nearest_neighbours_Å": {"Pt–B": 2.13, "Cu–Cu": 2.58}, "neighbours": {"Pt1": "2 B at 2.13 and 2.15 Å (97° apart), 8 Pt at 2.74 to 2.90 Å and 2 Cu at 2.77 Å", "Pt2": "2 B at 2.13 and 2.15 Å (95° apart), 7 Pt at 2.74 to 2.90 Å and 3 Cu (2 at 2.75 and 1 at 2.76 Å)", "Cu": "2 Cu at 2.58 and 3.23 Å and 8 Pt (4 at 2.75, 2 at 2.76 and 2 at 2.77 Å)", "B": "6 Pt (3 at 2.13 and 3 at 2.15 Å) [BPt₆ trigonal prism]"}, "lowest_mixture_of_other_formulas": [{"formula": "Pt2B", "space_group": "Pnnm", "share_of_atoms": 0.6, "formation_energy_eV_per_atom": -0.285, "structure_is_by_analogy": true}, {"formula": "PtCu", "space_group": "R-3m", "share_of_atoms": 0.4, "formation_energy_eV_per_atom": -0.184, "structure_is_from": "the Materials Project"}], "energy_above_that_mixture_meV_per_atom": 2}, "notes_on_the_results": {"notes": ["The relaxed crystal is itself among the listed phases, one from OQMD.", "No lower state came from starting with parallel spins."]}, "run_times": {"relaxation_and_ground_state": ["The learned potential PET-MAD, first guess at the structure, which DFT may not use (10 atoms): 13 s on 4 vCPUs (AMD EPYC).", "Our DFT code, r²SCAN single point, 2 runs (10 atoms): 13 s (4×4×4 k-mesh, spin-polarised) and 15 s (240 k-points, light settings) on 4 vCPUs (AMD EPYC).", "Our DFT code, r²SCAN single point, 3 runs (10 atoms): from 8 s (240 k-points, spin-polarised, light settings) to 13 s (648 k-points) on 16 vCPUs (AMD EPYC), summing to 31 s.", "Our DFT code, r²SCAN relaxation, 2 runs (10 atoms): 12 s (294 k-points, 5 steps) and 21 s (648 k-points, 4 steps) on 16 vCPUs (AMD EPYC).", "Our DFT code, r²SCAN single point with band energies (10 atoms, 7×7×7 k-mesh, bands at 398 k-points): 18 s on 16 vCPUs (AMD EPYC).", "Our DFT code, r²SCAN single point with density of states (10 atoms, 135 k-points, 1,080-point k-mesh for the density of states): 11 s on 16 vCPUs (AMD EPYC).", "Our DFT code, r²SCAN+SOC single point with density of states (10 atoms, 135 k-points, 1,080-point k-mesh for the density of states): 29 s on 16 vCPUs (AMD EPYC).", "Together these used 35 vCPU-minutes."]}}